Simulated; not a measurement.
{"formula": "Y2Ni2Pd", "space_group": "Immm", "property": "orbital make-up of the electronic states", "method": {"name": "r²SCAN, with Löwdin's projections of the states", "program": "our DFT code", "known_error": "In our tests on 61 crystals, our DFT code and VASP agreed within 0.05 eV on a centre and 1 point on a share nine times in ten, but another choice of orbitals often changes a share by 10 to 60% of itself, and typically moves a centre by 0.1 eV, or by 0.3 for an early metal's d and 0.7 for a metal's p."}, "notes": ["Our DFT code projects the states on free atoms' orbitals, made orthogonal by Löwdin's method, and our own script averages over energy, so counts and shares are approximate.", "A shell's centre is the mean energy of the middle 80% of its filled states, over all its element's atoms, and its marks are the means around their 10% and 90% points. Its count includes its share of the bonds, so a formally empty shell has one too.", "Energies are from the Fermi level, and states are counted down to −12 eV, or −17 for Y 4d. A shell may have gaps between its marks, so its centre is a mean and needn't be a level. Weight in a distant band can pull a mark far out, and the centre too.", "Densities of states are of both spins, and are converged to about 5%, except beside narrow peaks and in dips. Those at the Fermi level are averaged over about 0.1 eV, so beside a steep edge they take in its tail.", "The rest of the states lies in shells that aren't named, such as most elements' outer s, or in no orbital, as between the atoms. Most metals' empty p shells aren't projected on, so their neighbours' counts and shares take in part of that weight.", "The d shell of Y is wide enough to take in part of the neighbours' states, so its weight in the filled states and at the Fermi level can be too high."], "values": {"filled_shells": {"Y 4d": {"electrons_per_atom": 2.1, "centre_eV": -2.34, "lower_mark_eV": -4.1, "upper_mark_eV": -0.4}, "Ni 3d": {"electrons_per_atom": 8.9, "centre_eV": -1.8, "lower_mark_eV": -3.0, "upper_mark_eV": -0.9}, "Pd 4d": {"electrons_per_atom": 9.3, "centre_eV": -3.19, "lower_mark_eV": -4.0, "upper_mark_eV": -1.5}}, "states_at_the_fermi_level_per_eV_per_atom": 0.81, "mean_states_per_eV_per_atom_in_ranges_from_the_fermi_level": {"−1.5 to 0 eV": 1.18, "−0.3 to 0 eV": 0.7, "0 to 0.3 eV": 0.67, "0 to 1.5 eV": 0.72}, "shares_at_the_fermi_level_percent": {"Y 4d": 41, "Ni 3d": 33, "Pd 4d": 6, "the rest": 20}, "states_at_the_fermi_level_per_eV_per_atom_of_its_element": {"Y 4d": 0.83, "Ni 3d": 0.66, "Pd 4d": 0.25}}, "structure": {"cell": {"a": 4.083, "b": 5.741, "c": 7.835}, "sites": [["Y", "4i", 0, 0, 0.2839], ["Ni", "4g", 0, 0.2981, 0], ["Pd", "2b", 0, 0.5, 0.5]], "relaxed_in": "r²SCAN", "starting_structure": "a calculated one from the Alexandria database"}, "ground_state": {"method": "r²SCAN", "program": "our DFT code", "energy_above_hull_meV_per_atom": 68, "magnetic_order": "none"}, "notes_on_the_results": {"notes": ["Within 1.5 eV of the Fermi level the density of states, per eV and atom and averaged over about 0.1 eV, is highest (2.51) at −1.20 eV. It stays above half of that from −2.53 to −1.07 eV, which reaches beyond those 1.5 eV. Within 1.5 eV of the Fermi level it is lowest (0.54) at −0.30 eV."]}, "run_times": {"this_property": ["Our DFT code, r²SCAN single point with density of states (5 atoms, 11×11×11 k-mesh, 20×20×20 k-mesh for the density of states): 26 s on 16 vCPUs (AMD EPYC)."]}}